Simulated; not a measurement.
{"formula": "CaSO4", "space_group": "I4_1/amd", "property": "orbital make-up of the electronic states", "method": {"name": "r²SCAN, with Löwdin's projections of the states", "program": "our DFT code", "known_error": "In our tests on 61 crystals, our DFT code and VASP agreed within 0.05 eV on a centre and 1 point on a share nine times in ten, but another choice of orbitals often changes a share by 10 to 60% of itself, and typically moves a centre by 0.1 eV, or by 0.3 for an early metal's d and 0.7 for a metal's p."}, "notes": ["Our DFT code projects the states on free atoms' orbitals, made orthogonal by Löwdin's method, and our own script averages over energy, so counts and shares are approximate.", "A shell's centre is the mean energy of the middle 80% of its filled states, over all its element's atoms, and its marks are the means around their 10% and 90% points. Its count includes its share of the bonds, so a formally empty shell has one too.", "What a shell has below the lowest energy that is counted, as in the 2s bands of N, O and F, is left out, so its count can be short.", "Energies are from the valence-band top, and states are counted down to −12 eV. A shell may have gaps between its marks, so its centre is a mean and needn't be a level. Weight in a distant band can pull a mark far out, and the centre too.", "The shares of the highest filled and the lowest empty state are means over any states that are degenerate with them. Those within 0.3 eV can differ, since a flatter band nearby can outweigh that state.", "The empty d shell of Ca is projected on for the shares, and not for the counts.", "The d shell of Ca is wide enough to take in part of the neighbours' states, so its weight in the filled states can be too high.", "The remaining notes are on the crystal's structure and ground state.", "The gap in r²SCAN is typically 20 to 30% too narrow, by our tests."], "caution": "Some of these results are doubtful; see the notes after them.", "values": {"filled_shells": {"S 3p": {"electrons_per_atom": 1.2, "centre_eV": -6.15, "lower_mark_eV": -6.4, "upper_mark_eV": -4.2}, "O 2p": {"electrons_per_atom": 5.0, "centre_eV": -2.76, "lower_mark_eV": -6.6, "upper_mark_eV": -0.4}}, "shares_within_0.3_eV_of_the_valence_band_top_percent": {"O 2p": 98, "Ca 3d": 1, "the rest": 1}, "shares_within_0.3_eV_of_the_conduction_band_bottom_percent": {"Ca 3d": 19, "O 2p": 7, "the rest": 74}, "shares_of_the_highest_filled_state_percent": {"O 2p": 99, "the rest": 1}, "shares_of_the_lowest_empty_state_percent": {"Ca 3d": 17, "O 2p": 5, "the rest": 78}}, "structure": {"origin_choice": 2, "cell": {"a": 6.999, "c": 6.06}, "sites": [["Ca", "4a", 0, 0.75, 0.125], ["S", "4b", 0, 0.25, 0.375], ["O", "16h", 0, 0.0812, 0.2279]], "relaxed_in": "r²SCAN", "starting_structure": "a calculated one from the Alexandria database"}, "ground_state": {"method": "r²SCAN", "program": "our DFT code", "energy_above_hull_meV_per_atom": 16, "magnetic_order": "none"}, "notes_on_the_results": {"notes": ["The rest of the states lies in shells that aren't named, such as most elements' outer s, or in no orbital, as between the atoms. At the conduction-band bottom it is so large that the named shells are a poor description. Most metals' empty p shells aren't projected on, so their neighbours' counts and shares take in part of that weight.", "The remaining notes are on the crystal's structure and ground state.", "The crystal lies 16 meV per atom above another structure of this formula, a measured one (COD 9017811) in space group Cmcm."]}, "run_times": {"this_property": ["Our DFT code, r²SCAN single point with density of states, 2 runs (12 atoms, 6×6×6 k-mesh, 12×12×12 k-mesh for the density of states): 7 to 12 s each on 16 vCPUs.", "Of these, the runs added for the analysis of the shells (methods run: r²SCAN) used 3.2 vCPU-minutes.", "Of these, the runs added for the analysis of the band edges (methods run: r²SCAN) used 1.9 vCPU-minutes.", "A calculation may also rest on runs that weren't added for it."]}}